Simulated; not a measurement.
{"formula": "Tl2CdSe4", "space_group": "I-4", "property": "refractive index and optical absorption", "method": {"name": "r²SCAN+rVV10 by independent particles, moved to HSE06's gap, without excitons, local fields, phonons or spin–orbit coupling", "program": "dft", "known_error": "In our tests on 54 crystals with direct gaps over 1.2 eV, it missed the refractive index measured below the gap by 3% on average, while Abbe numbers were about a quarter too high, and absorption near the edge was often only half the measured."}, "notes": ["If p, d or f levels of Tl form a band edge, spin–orbit coupling mixes them, which can shrink the spread between polarisations.", "The onsets share the error of HSE06's gap. In our tests on 56 compounds of Tl, Pb or Bi, HSE06 without spin–orbit coupling missed the measured gap by 0.5 eV on average, and was usually too wide.", "The remaining notes are on the crystal's structure and ground state.", "With spin–orbit coupling a gap in r²SCAN+rVV10 is usually too narrow, so it needn't be nearer the real one than the gap without."], "caution": "Some of these results are doubtful; see the notes after them.", "structure": {"cell": {"a": 5.884, "c": 11.841}, "sites": [["Tl", "2a", 0, 0, 0], ["Tl", "2c", 0, 0.5, 0.25], ["Cd", "2b", 0, 0, 0.5], ["Se", "8g", 0.2182, 0.2795, 0.6384]], "relaxed_in": "r²SCAN+rVV10", "starting_structure": "a calculated one from the Open Quantum Materials Database"}, "values": {"refractive_index_at_long_wavelengths": 3.07, "electronic_permittivity": 9.41, "refractive_index_at_589_nm": 3.53, "refractive_index_at_589_nm_by_polarisation": {"across c": 3.54, "along c": 3.51}, "birefringence_at_long_wavelengths": 0.098, "birefringence_at_589_nm": 0.033, "abbe_number": null, "onset_of_direct_absorption_at_1_per_μm_eV": 0.95, "onset_above_band_gap_eV": 0.04, "onset_of_direct_absorption_at_10_per_μm_eV": 2.05, "direct_absorption_at_589_nm_per_μm": 11, "efficiency_of_an_ideal_solar_cell_0.5_μm_thick_by_direct_absorption_percent": 28.5}, "ground_state": {"method": "r²SCAN+rVV10", "program": "dft", "energy_above_hull_meV_per_atom": 42, "magnetic_order": "none"}, "notes_on_the_results": {"notes": ["Every transition is moved up by 0.42 eV, which makes the least direct gap 0.91 eV, as in HSE06. That is also its band gap.", "The transition across r²SCAN+rVV10's least direct gap, at Γ, is allowed: its Kane energy 2|p|²/m is 5.29 eV, as a mean over polarisations (7.9 across c and 0.00 along c). That is summed over the 2 transitions within about 0.03 eV of the lowest.", "Some polarisation reaches 1 per μm at 0.93 eV, and at 1.10 eV all of them do, a spread of 0.17 eV. By axis, it is first reached at 0.93 eV across c and 1.10 eV along c.", "Up to 8 eV, the mean ε₂, smoothed by 0.1 eV, has peaks of 11 at 2.6 eV and 8.4 at 5.7 eV.", "Light of 589 nm lies above the direct gap, so the index there is the real part of a complex one, which we haven't tested and which can change fast with the wavelength. The mean index rises by 0.1456 from 656 to 486 nm, for an Abbe number of 17.4, which doesn't count, since the crystal absorbs at or near those wavelengths.", "Sunlight (AM1.5G) offers 52.1 mA/cm² above the band gap of 0.91 eV, of which a film 500 nm thick on a mirror, with no reflection at its front, absorbs 49.9. With only the radiative loss of a perfect absorber with that gap, a film's efficiency would be 28.5%.", "Spin–orbit coupling, which is left out, narrows the least direct gap by 0.15 eV, and may move the onsets by as much.", "The remaining notes are on the crystal's structure and ground state.", "In r²SCAN+rVV10, a gap as narrow as this crystal's is often half the real one, or less."]}, "run_times": {"this_property": ["HSE06 single point (7 atoms, 75 k-points): 7 s on 16 vCPUs (AMD EPYC).", "r²SCAN+rVV10 single point with independent-particle optics (7 atoms, 144 k-points, 36-point k-mesh for the optics, 92 bands, k·p interpolation between the k-points): 61 s on 4 vCPUs (Intel Xeon).", "r²SCAN+rVV10 single point with independent-particle optics (7 atoms, 144 k-points, 1 k-point for the optics, 10 empty bands): 50 s on 4 vCPUs (Intel Xeon).", "Together these used 9.3 vCPU-minutes."]}}